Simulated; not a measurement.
{"formula": "Ti2Rh", "space_group": "I4/mmm", "property": "surface energy and work function", "of": {"face": "(1 1 0)", "termination": "Ti2Rh, with Ti2Rh at 2.16 Å beneath it as cut"}, "method": {"name": "r²SCAN on a slab", "program": "dft", "known_error": "In our r²SCAN tests, work functions were 0.2 eV too low on average and up to 0.7 (37 faces of 16 crystals), and five elements' mean surface energies within 21% of measurement; compounds' are untested."}, "notes": ["The surface stress is rough: in our test on one face of a metal, it went from 0.8 to 1.9 N/m with the mesh and the thickness.", "The cut breaks 28.4 Ti–Ti (2.77 to 3.05 Å), 18.9 Ti–Rh (2.68 Å) and 9.5 Rh–Rh (3.05 Å) bonds per nm², for the two new faces together.", "The slab is bare and stoichiometric. A learned potential (PET-OMat) chose its cut and starting positions, from which r²SCAN relaxed it. A reconstruction may have been missed, and no other thickness was tried."], "values": {"surface_energy_J_per_m2": 2.29, "work_function_eV": 4.23, "tensile_surface_stress_averaged_over_directions_N_per_m": 1.7, "outer_atoms_move_out_from_slab_middle_A": {"Ti": -0.03, "Rh": -0.11}}, "structure": {"cell": {"a": 3.049, "c": 9.808}, "sites": [["Ti", "4e", 0, 0, 0.3384], ["Rh", "2a", 0, 0, 0]], "relaxed_in": "r²SCAN", "starting_structure": "a calculated one from the Materials Project", "slab": {"atoms": 21, "thickness_A": 15.1, "surface_cell": {"a": 4.31, "b": 5.36, "gamma": 113.7}}}, "ground_state": {"method": "r²SCAN", "program": "dft", "energy_above_hull_meV_per_atom": 0, "magnetic_order": "none"}, "run_times": {"this_property": ["The learned potential PET-OMat, screening and relaxations of candidate slabs, 3 runs (at most 112 atoms): from 20 s (1 face) to 54 s (13 faces) on 16 vCPUs (Intel Xeon), summing to 95 s.", "r²SCAN relaxation in a fixed cell, 3 runs (cell with vacuum, 4 steps): from 87 s (21 atoms, 81 k-points) to 1.7 min (15 atoms, 84 k-points) on 16 vCPUs, summing to 4.7 min.", "r²SCAN relaxation in a fixed cell (9 atoms, 144 k-points, cell with vacuum, 4 steps): 1.9 min on 4 vCPUs (Intel Xeon).", "r²SCAN single point, 4 runs: from 24 s (6 atoms, 2,366 k-points) to 53 s (21 atoms, 169 k-points, cell with vacuum) on 16 vCPUs, summing to 2.9 min.", "r²SCAN single point, 4 runs: from 45 s (3 atoms, 4,536 k-points) to 76 s (3 atoms, 4,554 k-points) on 4 vCPUs (Intel Xeon), summing to 4.0 min.", "Together these used 2.8 vCPU-hours.", "These runs were for 4 cuts of its faces together."]}}